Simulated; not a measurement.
{"formula": "CaAl2Te4", "space_group": "P4/nbm", "property": "Seebeck coefficient against doping and temperature", "of": {"carriers": "holes"}, "method": {"name": "Boltzmann equation at a constant relaxation time, on HSE06's bands with spin–orbit coupling, as our own script fitted them to its levels and r²SCAN's", "program": "The DFT code and BoltzTraP2 26.3.1", "known_error": "In our only tests with gaps over 1 eV in r²SCAN, on three oxides and TiCoSb, whose gaps reach 2.2 eV, it fell short of all 14 measured coefficients, typically by a third. Our checks add no k-points between the lines that a note describes, so a value can occasionally be off by several times what they show, above all where many bands cross near an edge, as in a supercell."}, "notes": ["Each mass is that of one parabolic band with as many holes and the same conductivity or Seebeck coefficient.", "The values without an axis are for grains of all orientations side by side.", "While one sign of carrier conducts, the coefficient depends on how the relaxation time changes with energy, and not on its length. The second set of values has scattering in proportion to the density of states, which in doped crystals missed measurements by more, nearly always falling short, and sometimes had the wrong sign.", "The highest power factor is sought among the dopings of 10¹⁷ to 10²¹ per cm³ that give the coefficient the carriers' own sign, and leave the Fermi level within 0.5 eV of the gap.", "Doping only moves the Fermi level in the static crystal's bands, which is crude at 10²¹ per cm³. Phonon drag and polarons are left out, and whether the crystal can be so doped or so heated isn't calculated.", "The remaining notes are on the crystal's structure and ground state.", "The gap in r²SCAN+rVV10 is typically 20 to 30% too narrow, by our tests.", "With spin–orbit coupling a gap in r²SCAN+rVV10 is usually too narrow, so it needn't be nearer the real one than the gap without."], "values": {"net_doping_per_cm3": [1e+18, 1e+19, 1e+20, 1e+21], "seebeck_coefficient_microvolt_per_K": {"300 K": [534, 336, 147, 39], "600 K": [613, 415, 222, 77], "900 K": [667, 469, 274, 111]}, "seebeck_coefficient_with_scattering_by_density_of_states_microvolt_per_K": {"300 K": [496, 300, 117, 8], "600 K": [571, 373, 179, 31], "900 K": [617, 418, 223, 57]}, "seebeck_coefficient_by_axis_microvolt_per_K": {"a": {"300 K": [549, 352, 162, 38], "600 K": [628, 430, 235, 76], "900 K": [677, 479, 283, 111]}, "c": {"300 K": [520, 322, 132, 42], "600 K": [596, 398, 205, 79], "900 K": [654, 456, 262, 110]}}, "conductivity_over_relaxation_time_1e18_per_ohm_m_s": {"300 K": [0.051, 0.5, 4.7, 28], "600 K": [0.041, 0.41, 3.9, 27], "900 K": [0.034, 0.34, 3.3, 25]}, "conductivity_over_relaxation_time_by_axis_1e18_per_ohm_m_s": {"a": {"300 K": [0.036, 0.36, 3.6, 27], "600 K": [0.033, 0.33, 3.2, 25], "900 K": [0.029, 0.29, 2.9, 23]}, "c": {"300 K": [0.08, 0.79, 6.8, 30], "600 K": [0.056, 0.56, 5.1, 30], "900 K": [0.044, 0.44, 4.1, 29]}}, "undoped_seebeck_coefficient_microvolt_per_K": {"900 K": -460}, "undoped_seebeck_coefficient_with_scattering_by_density_of_states_microvolt_per_K": {"900 K": -956}, "undoped_seebeck_coefficient_by_axis_microvolt_per_K": {"a": {"900 K": -438}, "c": {"900 K": -489}}, "undoped_conductivity_over_relaxation_time_1e18_per_ohm_m_s": {"900 K": 7.7e-05}, "undoped_conductivity_over_relaxation_time_by_axis_1e18_per_ohm_m_s": {"a": {"900 K": 6.5e-05}, "c": {"900 K": 0.0001}}, "undoped_carriers_of_each_sign_per_cm3": {"900 K": 640000000000000.0}, "fermi_level_below_the_valence_band_top_eV": {"300 K": [-0.1, -0.04, 0.04, 0.22], "600 K": [-0.25, -0.13, 0.0, 0.21], "900 K": [-0.43, -0.25, -0.07, 0.19]}, "conductivity_mass_in_electron_masses": {"300 K": [0.55, 0.56, 0.6, 1.0], "600 K": [0.69, 0.69, 0.73, 1.0], "900 K": [0.82, 0.83, 0.86, 1.1]}, "seebeck_mass_in_electron_masses": {"300 K": [1.4, 1.4, 1.3, 1.3], "600 K": [1.3, 1.3, 1.2, 1.3], "900 K": [1.3, 1.3, 1.3, 1.4]}, "highest_power_factor_over_relaxation_time_1e10_W_per_m_K2_s": {"300 K": 10, "600 K": 21, "900 K": 33}, "doping_at_that_power_factor_per_cm3": {"300 K": 8e+19, "600 K": 2e+20, "900 K": 5e+20}, "seebeck_coefficient_at_that_power_factor_microvolt_per_K": {"300 K": 168, "600 K": 166, "900 K": 157}, "gap_of_these_bands_eV": 1.83}, "structure": {"origin_choice": 2, "cell": {"a": 8.08, "c": 6.703}, "sites": [["Ca", "2a", 0.25, 0.25, 0], ["Al", "2c", 0.75, 0.25, 0], ["Al", "2d", 0.75, 0.25, 0.5], ["Te", "8m", 0.0725, 0.9275, 0.2474]], "relaxed_in": "r²SCAN+rVV10", "starting_structure": "a calculated one, made by putting other elements into a structure from the Materials Project or the Crystallography Open Database and relaxing it with the learned potential PET-OMat"}, "ground_state": {"method": "r²SCAN+rVV10", "program": "dft", "energy_above_hull_meV_per_atom": 7, "magnetic_order": "none"}, "notes_on_the_results": {"notes": ["The bands are r²SCAN's, corrected by a fit to HSE06's own levels at 35 k-points. Near the edges the fit misses a point that is left out of it by about 2 meV, on average.", "The bands have a gap of 1.83 eV, against a gap of 1.59 eV in r²SCAN with spin–orbit coupling.", "Within 0.3 eV of their top, the valence bands have maxima at Γ (one valley) and at Γ (one valley, 0.21 eV lower).", "The sums count the calculated bands' states within 1.2 eV of the band edges, with BoltzTraP2's limit on the Fermi function's argument (fd._FD_XMAX) set to 60. For the second set, our script finds the mean squared velocity at each energy in bins of 0.005 meV, on up to eight randomly shifted k-meshes.", "BoltzTraP2 interpolated the bands from 306 k-points that symmetry leaves distinct, and misses further points near the edges by about 1 meV. The crystal's lattice planes lie up to 8.1 Å apart, so each k-point near a band edge was put on a line of 16 across the zone, at right angles to those planes. As a check, the sums were repeated with lines of half as many, with other random shifts. That changes the given tables of Seebeck coefficients and conductivities by 2% or less, with a coefficient's size taken as at least 86 μV/K and at most 500.", "The undoped values hang on the gap, and the coefficient above all on the assumption that electrons and holes have the same relaxation time. At 900 K they hold only for a perfect crystal, since a real one's defects can outnumber so few carriers. At 300 and 600 K so few carriers cross the gap that they aren't given."]}, "run_times": {"this_property": ["r²SCAN single point, 2 runs (14 atoms): 10 s (24 k-points) and 15 s (96 k-points) on 4 vCPUs (AMD EPYC).", "r²SCAN single point with band energies (14 atoms, 24 k-points, bands at 53 k-points): 12 s on 16 vCPUs (AMD EPYC).", "r²SCAN single point with band energies (14 atoms, 24 k-points, bands at 28 k-points): 20 s on 4 vCPUs (AMD EPYC).", "r²SCAN+SOC single point with band energies, 4 runs (14 atoms, 24 k-points): from 10 s (bands at 5 k-points) to 87 s (bands at 77 k-points) on 16 vCPUs, summing to 2.6 min.", "Gaussian-process model of a hybrid's correction to the bands, 3 runs: 1 s each on 4 vCPUs (Intel Xeon), summing to 3 s.", "HSE06+SOC single point with band energies, 2 runs (14 atoms, 8 k-points, light settings): 74 s (bands at 18 k-points) and 2.4 min (bands at 12 k-points) on 32 vCPUs.", "r²SCAN+SOC single point with band energies, 2 runs (14 atoms, 24 k-points, bands at 86 k-points): 63 s to 1.9 min each on 16 vCPUs (Intel Xeon).", "BoltzTraP2, band interpolation and Boltzmann transport, 2 runs (14 atoms, 10 bands): 6 s (250 irreducible k-points) and 7 s (306 irreducible k-points) on 4 vCPUs (AMD EPYC).", "BoltzTraP2, band interpolation and search for valleys (14 atoms, 10 bands, 140 irreducible k-points): 3 s on 4 vCPUs (AMD EPYC).", "Together these used 3.5 vCPU-hours."]}}